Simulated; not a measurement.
{"formula": "Na2Tl3PuO6", "space_group": "C2/m", "property": "altermagnetism and spin splitting", "method": {"name": "r²SCAN+U (U = 1 eV on Pu)", "program": "dft", "known_error": "Its classing of a given order agreed with a second analysis for all 137 antiferromagnets in our tests, so it is as sure as the calculated order and structure."}, "notes": ["The values leave out spin–orbit coupling.", "The remaining notes are on the crystal's structure and ground state.", "The moments on plutonium are the spins alone, without the orbital moment, which opposes the spin and is usually as large or larger. The real moments on plutonium, and their order, may be quite different, or they may vanish.", "With spin–orbit coupling a gap in r²SCAN+U is usually too narrow, so it needn't be nearer the real one than the gap without.", "r²SCAN+U can choose the wrong magnetic order, or give one to a crystal that really has none."], "structure": {"cell": {"a": 6.059, "b": 10.489, "c": 6.479, "beta": 105.47}, "sites": [["Na", "4g", 0, 0.1674, 0], ["Tl", "2c", 0, 0, 0.5], ["Tl", "4h", 0, 0.3311, 0.5], ["Pu", "2b", 0, 0.5, 0], ["O", "4i", 0.299, 0, 0.2238], ["O", "8j", 0.1977, 0.3665, 0.1653]], "relaxed_in": "r²SCAN+U (U = 1 eV on Pu)", "starting_structure": "a calculated one from the Alexandria database"}, "values": {"is_altermagnet": false, "largest_spin_moment_within_a_sphere_μB": 1.26}, "ground_state": {"method": "r²SCAN+U", "program": "dft", "energy_above_hull_meV_per_atom": 108, "magnetic_order": "antiferromagnetic"}, "notes_on_the_results": {"notes": ["In the calculated order, spins are parallel out to 6.06 Å, and opposed in all of the Pu–Pu pairs at 6.48 Å and in all at 7.60 Å. The real crystal's pattern can be another.", "It isn't an altermagnet, since a translation takes one spin's atoms to the other's, which makes the two spins' bands the same at every k-point. None of the orders that were searched is one."]}}